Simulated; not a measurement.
{"formula": "Cs3Hg2F9", "space_group": "P-3m1", "property": "band gap", "method": {"name": "HSE06, without phonons or spin–orbit coupling, but for the values that name the coupling", "program": "dft", "known_error": "We have no test on such magnets, and in our tests on 44 magnetic insulators of 3d metals HSE06 missed the measured gap by 0.7 eV on average."}, "notes": ["Whether the gap is direct is judged in the zone of the magnetic cell, which is twice as large as the crystal's primitive cell and folds its bands.", "That is with the moments along c, and is only an estimate, since a magnet's band edges may be other states in the two methods.", "The remaining notes are on the crystal's structure and ground state.", "r²SCAN can choose the wrong magnetic order, or give one to a crystal that really has none."], "caution": "The crystal's structure or ground state is in some doubt; see the notes after the results.", "structure": {"cell": {"a": 6.381, "c": 8.063}, "sites": [["Cs", "1a", 0, 0, 0], ["Cs", "2d", "1/3", "2/3", 0.3657], ["Hg", "2d", "1/3", "2/3", 0.8455], ["F", "3e", 0.5, 0, 0], ["F", "6i", 0.1747, 0.8253, 0.6976]], "relaxed_in": "r²SCAN", "starting_structure": "a calculated one from the Alexandria database"}, "values": {"band_gap_eV": 0.47, "gap_type": "direct", "least_direct_gap_eV": 0.47, "band_gap_with_spin_orbit_eV": 0.47, "sizes_of_the_largest_moments_within_atomic_spheres_μB": {"Hg": 0.27, "F": 0.23}}, "ground_state": {"method": "r²SCAN", "program": "dft", "energy_above_hull_meV_per_atom": 34, "band_gap_eV": 0.2, "band_gap_with_spin_orbit_eV": 0.19, "magnetic_order": "antiferromagnetic"}, "notes_on_the_results": {"notes": ["Spin–orbit coupling doesn't change the gap in r²SCAN on this structure, and so is taken not to change HSE06's.", "The coupling changes the ground state's gap by at most a third, and on average narrows its direct gaps by under a third of the least one, so the bands are taken not to be inverted by it.", "The remaining notes are on the crystal's structure and ground state.", "In its magnetic order, a distortion strains the crystal by up to 1.4% and shifts atoms by up to 0.02 Å, which is averaged out in the structure that is given."]}, "run_times": {"this_property": ["HSE06 single point with band energies, 2 runs (28 atoms, 18 k-points, spin-polarised): 60 s (bands at 5 k-points) and 65 s (bands at 8 k-points) on 32 vCPUs (Intel Xeon)."]}}